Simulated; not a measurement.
{"formula": "Sc5Fe2Au", "space_group": "I4/mcm", "property": "Mössbauer parameters", "of": {"nucleus": "197Au"}, "method": {"name": "r²SCAN", "program": "dft", "known_error": "Those of linear gold(I) were 11 to 38% too small, and those of square-planar gold(III) up to 1.9 mm/s off, most of all where the measured one is near zero. These runs use the DFT code's usual PAW data, as the ground state did."}, "notes": ["The hyperfine field rests on the calculated magnetic order, leaves out its orbital and dipolar parts, which can be as large, and isn't given as a value. It has hardly been tested at this nucleus, and may be several times off.", "Spin–orbit coupling is left out, which can move the gradients at and beside Au. In our tests it moved some heavy elements' by next to nothing, and Bi's in Bi₂Se₃ by over half.", "The gradients are those of the magnetic state, whose order, uneven filling of the orbitals or slight distortion can give a site a gradient or an asymmetry that the structure's symmetry forbids.", "The line was fitted to shifts from −1.47 to +2.45 mm/s, so one outside that range may be further off.", "The remaining notes are on the crystal's structure and ground state.", "r²SCAN puts the magnetic metals Cr, Fe and Co too low in energy beside many of their compounds, so one that has been made can seem unstable, most of all where that element is among its competing phases.", "r²SCAN can give a metal moments that are too large, or that the real one lacks, and can choose the wrong order."], "structure": {"cell": {"a": 6.868, "c": 13.468}, "sites": [["Sc", "4c", 0, 0, 0], ["Sc", "16l", 0.1743, 0.6743, 0.1427], ["Fe", "8h", 0.3847, 0.8847, 0], ["Au", "4a", 0, 0, 0.25]], "relaxed_in": "r²SCAN", "starting_structure": "a guess, made by putting other elements into a known structure and scaling its cell"}, "values": {"sites": {"Au": {"isomer_shift_mm_per_s": null, "quadrupole_splitting_mm_per_s": 0.42, "Vzz_1e21_V_per_m2": 3.97, "asymmetry": 0, "Vzz_axis": "along c", "contact_hyperfine_field_T": null}}}, "ground_state": {"method": "r²SCAN", "program": "dft", "energy_above_hull_meV_per_atom": 89, "magnetic_order": "ferromagnetic"}, "notes_on_the_results": {"notes": ["The parameters are for atoms at rest. Velocities are for the γ ray of 77.3 keV. The splitting has the sign of eQVzz, for the ground level's tabulated quadrupole moment Q of +547 mb (Stone, IAEA, INDC(NDS)-0833, 2021).", "At Au the isomer shift comes out as +6.55 mm/s.", "At Au the calculation gives a contact hyperfine field of −11.5 T, counted as positive along the crystal's net spin moment.", "By Löwdin's projections in the DFT code, Au's d orbitals hold 9.56 electrons, and dxy + dx²−y² − (dxz + dyz)/2 − dz² is 0.00, with z along the axis of Vzz. These counts move charge from anions to cations, so they compare only between sites with like neighbours, and to about 0.03 electron. A positive imbalance makes Vzz more positive, but uneven p orbitals, which aren't counted, often outweigh it.", "The isomer shift is against a source in Pt, from the density at the nucleus by a straight line that is fitted to the measured shifts of 12 sites. It misses those by nearly a fifth of their range, so the shift isn't given as a value."]}, "run_times": {"this_property": ["r²SCAN single point with electric field gradients (16 atoms, 600 k-points, spin-polarised): 75 s on 16 vCPUs (Intel Xeon).", "r²SCAN single point with electric field gradients on a coarser k-mesh as a check (16 atoms, 288 k-points, spin-polarised): 3.3 min on 4 vCPUs (Intel Xeon).", "r²SCAN single point (16 atoms, 288 k-points, spin-polarised): 35 s on 16 vCPUs (AMD EPYC).", "Together these used 42 vCPU-minutes."]}}